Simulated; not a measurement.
{"series": "on bare Ge(100), with buckled dimers (p(2×2)): AlL₃ dissociates at its bond to L", "what_changes": "the ligand L", "about": "These values are gathered from the members' own records, and the series may have further members that aren't given here. A pair of members is compared in the methods that have both. The methods disagree on it if two put it in opposite orders, each by more than any stated margin, and it's otherwise too close to tell if one is within that margin. Signs are counted likewise. A percentage is null where the mean size is within the margin. Agreement between methods doesn't show that they're right.", "quantities": [{"quantity": "the adsorption energy, in eV", "methods_and_checks": ["Plane-wave PAW DFT on slabs in the DFT code, with no zero-point terms. A learned potential proposed the structures, r²SCAN+rVV10 converged them, and any other method is a single point on those. This sort of step missed our check against measurements. Against 2 measured activation energies of water's and methanol's sticking on Si(001), with zero-point terms added, r²SCAN+rVV10 was off by 0.45 eV on average (123% of their mean size), and too low in each. On the same structures the error was 0.27 eV (74%) in HSE06-D3(BJ), 0.33 eV (92%) in rev-vdW-DF2, 0.15 eV (40%) in RPBE. An apparent activation energy of sticking is only a rough measure of the saddle's energy from the gas. No precursor was checked. RPBE has no dispersion term, so can put a state that dispersion binds, as it does a large adsorbed molecule, far too high. The methods' agreement is therefore also counted without it."], "members": [{"member": "Cl (monomer)", "note": "Its own record lists a doubt.", "r²SCAN+rVV10": -1.78, "HSE06-D3(BJ)": -1.95, "rev-vdW-DF2": -1.52, "RPBE": -0.85}, {"member": "Me (monomer)", "note": "Its own record lists a doubt. ", "r²SCAN+rVV10": -0.61, "HSE06-D3(BJ)": -0.68, "rev-vdW-DF2": -0.52, "RPBE": 0.25}], "agreement": {"margin": 0.03, "all methods but RPBE": {"on_each_member's_sign": {"agree": 2, "disagree": 0}, "on_each_pair's_order": {"agree": 1, "disagree": 0}}, "all methods": {"on_each_member's_sign": {"agree": 1, "disagree": 1}, "on_each_pair's_order": {"agree": 1, "disagree": 0}}, "HSE06-D3(BJ) against r²SCAN+rVV10": {"on_each_member's_sign": {"agree": 2, "disagree": 0}, "on_each_pair's_order": {"agree": 1, "disagree": 0}, "mean_difference": -0.12, "mean_absolute_difference_as_percent_of_the_mean_size": 10.0, "mean_absolute_difference_in_changes_between_members_as_percent_of_their_mean_size": 8.5}, "rev-vdW-DF2 against r²SCAN+rVV10": {"on_each_member's_sign": {"agree": 2, "disagree": 0}, "on_each_pair's_order": {"agree": 1, "disagree": 0}, "mean_difference": 0.175, "mean_absolute_difference_as_percent_of_the_mean_size": 14.6, "mean_absolute_difference_in_changes_between_members_as_percent_of_their_mean_size": 14.5}, "RPBE against r²SCAN+rVV10": {"on_each_member's_sign": {"agree": 1, "disagree": 1}, "on_each_pair's_order": {"agree": 1, "disagree": 0}, "mean_difference": 0.895, "mean_absolute_difference_as_percent_of_the_mean_size": 74.9, "mean_absolute_difference_in_changes_between_members_as_percent_of_their_mean_size": 6.0}}}, {"quantity": "the reaction energy, in eV", "methods_and_checks": ["Plane-wave PAW DFT on slabs in the DFT code, with no zero-point terms. A learned potential proposed the structures, r²SCAN+rVV10 converged them, and any other method is a single point on those. This sort of step missed our check against measurements. Against 2 measured activation energies of water's and methanol's sticking on Si(001), with zero-point terms added, r²SCAN+rVV10 was off by 0.45 eV on average (123% of their mean size), and too low in each. On the same structures the error was 0.27 eV (74%) in HSE06-D3(BJ), 0.33 eV (92%) in rev-vdW-DF2, 0.15 eV (40%) in RPBE. An apparent activation energy of sticking is only a rough measure of the saddle's energy from the gas. No precursor was checked. RPBE has no dispersion term, so can put a state that dispersion binds, as it does a large adsorbed molecule, far too high. The methods' agreement is therefore also counted without it."], "members": [{"member": "Cl (monomer)", "note": "Its own record lists a doubt.", "r²SCAN+rVV10": -1.41, "HSE06-D3(BJ)": -1.57, "rev-vdW-DF2": -1.09, "RPBE": -0.42}, {"member": "Me (monomer)", "note": "Its own record lists a doubt. ", "r²SCAN+rVV10": -2.02, "HSE06-D3(BJ)": -2.07, "rev-vdW-DF2": -1.59, "RPBE": -0.87}], "agreement": {"margin": 0.03, "all methods but RPBE": {"on_each_member's_sign": {"agree": 2, "disagree": 0}, "on_each_pair's_order": {"agree": 1, "disagree": 0}}, "all methods": {"on_each_member's_sign": {"agree": 2, "disagree": 0}, "on_each_pair's_order": {"agree": 1, "disagree": 0}}, "HSE06-D3(BJ) against r²SCAN+rVV10": {"on_each_member's_sign": {"agree": 2, "disagree": 0}, "on_each_pair's_order": {"agree": 1, "disagree": 0}, "mean_difference": -0.105, "mean_absolute_difference_as_percent_of_the_mean_size": 6.1, "mean_absolute_difference_in_changes_between_members_as_percent_of_their_mean_size": 18.0}, "rev-vdW-DF2 against r²SCAN+rVV10": {"on_each_member's_sign": {"agree": 2, "disagree": 0}, "on_each_pair's_order": {"agree": 1, "disagree": 0}, "mean_difference": 0.375, "mean_absolute_difference_as_percent_of_the_mean_size": 21.9, "mean_absolute_difference_in_changes_between_members_as_percent_of_their_mean_size": 18.0}, "RPBE against r²SCAN+rVV10": {"on_each_member's_sign": {"agree": 2, "disagree": 0}, "on_each_pair's_order": {"agree": 1, "disagree": 0}, "mean_difference": 1.07, "mean_absolute_difference_as_percent_of_the_mean_size": 62.4, "mean_absolute_difference_in_changes_between_members_as_percent_of_their_mean_size": 26.2}}}]}